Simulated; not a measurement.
{"formula": "Cs2CdGe3S8", "space_group": "P2_12_12_1", "property": "relaxed structure and ground state", "method": {"name": "vdW-DF-cx", "program": "VASP 6.6.1", "in_general": "The crystal is relaxed with density functional theory in VASP, a plane-wave PAW code, using vdW-DF-cx, a nonlocal van der Waals functional, with spin. DFT starts from a learned potential's guess (PET-MAD or PET-OMat) where that lies near the starting structure, and from the starting structure too where the guess goes far. A few collinear magnetic orders are tried wherever a moment survives, and the relaxation keeps the starting symmetry unless such an order lowers it. All this is at 0 K, for perfectly ordered crystals, without zero-point energy, spin–orbit coupling or a Hubbard U. VASP gives the energies, forces and stresses, and our own optimiser moves the atoms and the cell, with the stress corrected for the finite cutoff."}, "values": {"volume_Å3_per_atom": 27.69, "density_g_per_cm3": 3.65, "formation_energy_eV_per_atom": -0.745, "band_gap_eV": 2.23, "least_direct_gap_eV": 2.23, "magnetic_order": "none"}, "structure": {"cell": {"a": 7.4, "b": 12.268, "c": 17.079}, "sites": [["Cs", "4a", 0.2318, 0.191, 0.3478], ["Cs", "4a", 0.2461, 0.1257, 0.9475], ["Cd", "4a", 0.0242, 1.0004, 0.6527], ["Ge", "4a", 0.0232, 0.5285, 0.3458], ["Ge", "4a", 0.2345, 0.5516, 0.6766], ["Ge", "4a", 0.2396, 0.5591, 0.0172], ["S", "4a", 0.0044, 0.124, 0.7708], ["S", "4a", 0.0018, 0.4159, 0.2385], ["S", "4a", 0.0112, 0.1219, 0.5321], ["S", "4a", 0.0062, 0.4073, 0.4484], ["S", "4a", 0.217, 0.1329, 0.1503], ["S", "4a", 0.2169, 0.3736, 0.6394], ["S", "4a", 0.2318, 0.3807, 0.053], ["S", "4a", 0.2376, 0.3688, 0.8424]], "relaxed_in": "vdW-DF-cx", "starting_structure": "a measured one from the Crystallography Open Database", "before_relaxation": {"space_group": "P2_12_12_1", "cell": {"a": 7.419, "b": 12.51, "c": 17.084}, "sites": [["Cs", "4a", 0.231, 0.1928, 0.3487], ["Cs", "4a", 0.2479, 0.1322, 0.9452], ["Cd", "4a", 0.0298, 0.9992, 0.6518], ["Ge", "4a", 0.029, 0.5297, 0.3461], ["Ge", "4a", 0.2315, 0.5481, 0.6774], ["Ge", "4a", 0.239, 0.5552, 0.0172], ["S", "4a", 0.0041, 0.1182, 0.7701], ["S", "4a", 0.009, 0.4218, 0.2393], ["S", "4a", 0.0097, 0.1158, 0.5307], ["S", "4a", 0.0124, 0.4124, 0.448], ["S", "4a", 0.2104, 0.1294, 0.15], ["S", "4a", 0.2138, 0.3768, 0.6371], ["S", "4a", 0.2323, 0.3833, 0.056], ["S", "4a", 0.2336, 0.3716, 0.8437]]}}, "measured": ["Measured at an unlisted temperature: a = 7.419 Å, b = 12.510 Å and c = 17.084 Å (Morris et al., Chemistry of Materials, 2013; COD 4001809). The relaxed volume is 2.2% smaller. In the measured cell, the relaxed fractional coordinates put every atom within 0.10 Å of its measured place."], "notes_on_the_results": {"notes": ["Relaxed Cs₂CdGe₃S₈: space group P2_12_12_1, 56 atoms in the primitive cell, 27.69 Å³ per atom, 3.65 g/cm³", "Neighbours: Cs1 has 10 S at 3.45 to 4.21 Å and 5 Ge at 4.22 to 4.48 Å [1 more S at 4.53 Å]. Cs2 has 9 S at 3.47 to 3.81 Å. Cd has 4 S (2 at 2.52, 1 at 2.53 and 1 at 2.54 Å) [CdS₄ tetrahedron, angles 100 to 116°]. Ge1, Ge2 and Ge3 have 4 S at 2.17 to 2.30 Å [GeS₄ tetrahedron, angles 96 to 117°]. S1 and S5 have 1 Ge at 2.17 to 2.19 Å, 1 Cd at 2.52 to 2.53 Å (Ge–S–Cd 98 to 104°) and 2 Cs at 3.45 to 3.65 Å. S2 and S7 have 2 Ge at 2.25 to 2.30 Å (84 to 102° apart) and 3 Cs at 3.59 to 4.07 Å. S3 has 1 Ge at 2.18 Å, 1 Cd at 2.54 Å (Ge–S–Cd 98°) and 3 Cs (1 at 3.65, 1 at 3.71 and 1 at 3.81 Å). S4 has 2 Ge at 2.26 and 2.30 Å (103° apart) and 3 Cs (1 at 3.58, 1 at 3.72 and 1 at 4.21 Å). S6 has 2 Ge at 2.27 and 2.28 Å (84° apart) and 2 Cs at 3.68 and 3.90 Å. S8 has 1 Ge at 2.17 Å, 1 Cd at 2.52 Å (Ge–S–Cd 105°) and 1 Cs at 3.48 Å. The shortest Ge–Ge distance is 3.05 Å and Cd–Ge 3.54 Å.", "Formation energy: −0.745 eV per atom, from bcc Cs (space group Im-3m), hcp Cd (space group P6_3/mmc), Ge (space group Fd-3m) and orthorhombic S₈ (space group Fddd).", "Magnetism: no moments survive from a start with parallel spins.", "Band gap (vdW-DF-cx): 2.23 eV, direct, at Γ. The valence bands are as high at a point near k = (0, 0.27, 0), to within 0.01 eV. Here k is in the reciprocal axes of the conventional cell."]}, "run_times": {"this_calculation": ["The learned potential PET-MAD, first guess at the structure, which DFT may not use (56 atoms): 31 s on 4 vCPUs (Intel Xeon).", "VASP, vdW-DF-cx single point, 2 runs (56 atoms): 8.7 min (4 k-points, spin-polarised, light settings) and 14 min (16 k-points) on 32 vCPUs (AMD EPYC).", "The learned potential PET-OMat, finite-difference Hessian to precondition DFT's relaxation (56 atoms): 14 s on 4 vCPUs (Intel Xeon).", "VASP, vdW-DF-cx relaxation (56 atoms, 4 k-points, 8 steps): 49 min on 32 vCPUs (Intel Xeon).", "VASP, vdW-DF-cx single point with band energies (56 atoms, 8 k-points, bands at 53 k-points): 51 min on 32 vCPUs (AMD EPYC).", "Together these used 66 vCPU-hours."]}}